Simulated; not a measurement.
{"formula": "CaSeO4", "space_group": "Cmce", "property": "electric field gradients and quadrupole couplings", "method": {"name": "r²SCAN", "program": "dft", "known_error": "In our tests on 74 crystals, 83 quadrupole couplings of various elements lay typically 10% from the measured ones, and within 25% four times in five, though small ones can be far off."}, "notes": ["The gradients are for atoms at rest. Vzz is the tensor's principal value of largest size. A coupling is the size of eQVzz/h, for the isotope's tabulated quadrupole moment Q (Stone, IAEA, INDC(NDS)-0833, 2021). A site's number counts its element's sites in the structure's order.", "The remaining notes are on the crystal's structure and ground state.", "The gap in r²SCAN is typically 20 to 30% too narrow, by our tests."], "structure": {"cell": {"a": 7.204, "b": 14.414, "c": 6.376}, "sites": [["Ca", "8f", 0, 0.1247, 0.1204], ["Se", "8f", 0, 0.1233, 0.6165], ["O", "8f", 0, 0.0389, 0.7899], ["O", "8f", 0, 0.2184, 0.759], ["O", "16g", 0.1786, 0.1192, 0.4563]], "relaxed_in": "r²SCAN", "starting_structure": "a calculated one from the Materials Project"}, "values": {"sites": {"Ca": {"Vzz_1e21_V_per_m2": 1.47, "asymmetry": 0.37, "isotope": "43Ca", "quadrupole_coupling_size_MHz": 1.45, "highest_NQR_line_MHz": 0.306}, "Se": {"Vzz_1e21_V_per_m2": -0.87, "asymmetry": 0.08}, "O1": {"Vzz_1e21_V_per_m2": 17.5, "asymmetry": 0.04, "Vzz_axis": "towards a neighbouring Se", "isotope": "17O", "quadrupole_coupling_size_MHz": 10.8, "highest_NQR_line_MHz": 3.25}, "O2": {"Vzz_1e21_V_per_m2": 16.9, "asymmetry": 0.11, "Vzz_axis": "towards a neighbouring Se", "isotope": "17O", "quadrupole_coupling_size_MHz": 10.5, "highest_NQR_line_MHz": 3.14}, "O3": {"Vzz_1e21_V_per_m2": 17.2, "asymmetry": 0.04, "Vzz_axis": "towards a neighbouring Se", "isotope": "17O", "quadrupole_coupling_size_MHz": 10.6, "highest_NQR_line_MHz": 3.19}}}, "ground_state": {"method": "r²SCAN", "program": "dft", "energy_above_hull_meV_per_atom": 0, "magnetic_order": "none"}, "notes_on_the_results": {"notes": ["By Löwdin's projections, O1's p orbital along the axis of Vzz holds 1.37 electrons, and the two across it 1.80 each on average; O2's p orbital along the axis of Vzz holds 1.37 electrons, and the two across it 1.80 each on average; O3's p orbital along the axis of Vzz holds 1.38 electrons, and the two across it 1.80 each on average. These counts move charge from anions to cations, so they compare only between sites with like neighbours, and to about 0.03 electron. In our tests such counts followed large changes of a gradient, but not always those of about 10%."]}, "run_times": {"this_property": ["r²SCAN single point with electric field gradients (24 atoms, 120 k-points): 6 s on 16 vCPUs (AMD EPYC).", "r²SCAN single point (24 atoms, 120 k-points): 8 s on 16 vCPUs (AMD EPYC).", "Together these used 3.7 vCPU-minutes."]}}